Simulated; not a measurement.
{"formula": "Ba6SnNb4O18", "space_group": "R-3m", "property": "point defect", "of": {"defect": "Nb on Sn's site"}, "method": {"name": "r²SCAN supercell at one k-point, searched from several starting structures in PBEsol, relaxed in VASP, given its energies by single points in our DFT code, corrected for its size, and set against HSE06's band edges", "program": "VASP 6.6.1 for the supercells' structures, with our DFT code for their energies, our DFT code for the band edges and the permittivity, and pydefect 0.10.1 for the correction", "known_error": "This sort of defect wasn't checked systematically, but donors' levels deeper than 0.1 eV were 0.4 eV from measured ones on average, and anion vacancies' 0.6 eV; formation energies were 0.5 eV off for Schottky and Frenkel pairs, nearly all in halides, and a like calculation of neutral oxygen vacancies was 0.8 eV off. All those tests but the oxygen vacancies' had VASP's energies for the supercells, and not our DFT code's. The cells weren't relaxed again in our DFT code, which would usually change the energies only slightly. A capture's relaxation and emission peak are more sensitive to that."}, "notes": ["Charges from +1 to −3 were calculated, in a supercell of 87 atoms whose images lie 10.1 Å apart. There, at one mean-value k-point, away from Γ, VASP relaxed 19 defect structures with PBEsol, and then, with r²SCAN, the best at each charge that the defect held. A relaxation stops, often at its first step in the second functional, once it is predicted to gain under 4 meV more in the first or 8 meV in the second, and that gain is counted. One that runs out of steps may have up to 50 meV left. The size correction (after Kumagai and Oba) uses a static permittivity of 20 to 37 by axis.", "Where Nb has a partly filled d or f shell, its levels are less sure, since r²SCAN misplaces such a shell.", "Each charge's spin was chosen at a k-point that splits degenerate levels, and in PBEsol unless another came close there, so a higher one may be the true one. Only the nearest neighbours are listed, so longer bonds may be left out. In such a compound of Nb, HSE06's gap may be too wide as well as too narrow, and the levels' depths err with it. The edges' error also passes into the formation energies of charged states, and of those with a shallow or localised carrier.", "The remaining notes are on the crystal's structure and ground state.", "In a wide-gap oxide of Ti, V, Nb, Ta, Mo or W, the gap in r²SCAN is typically 0 to 15% below the measured edge of absorption, by our tests."], "caution": "Some of these results are doubtful; see the notes after them.", "values": {"host_band_gap_eV": 4.76, "stable_charges": [1, 0], "further_charges_may_be_stable": true, "transition_levels": [{"charges": "+1/0", "above_valence_band_eV": 3.98, "below_conduction_band_eV": 0.78}], "formation_energy_with_fermi_level_at_valence_band_top_eV": {"+1": -3.23, "0": 0.75}, "formation_energy_with_fermi_level_in_mid_gap_eV": -0.85, "growth_for_these_energies": {"favours_the_defect": "most", "chemical_potentials_from_elements_at_0_K_eV": {"Nb": -3.7, "Sn": 0.0}, "in_equilibrium_with": ["elemental Sn", "solid Ba₅Nb₄O₁₅ from the Materials Project"]}, "opposite_growth": {"chemical_potentials_from_elements_at_0_K_eV": {"Nb": -9.05, "Sn": -4.12}, "in_equilibrium_with": ["O₂ gas at 1000 K and 1 bar", "solid BaSnO₃ from the Materials Project", "solid Ba₄Sn₃O₁₀ (structure by analogy)"], "adds_to_formation_energy_eV": 1.23}, "unpaired_electrons": {"+1": 0, "0": 1}, "capture_of_a_carrier": {"charge_before": 0, "captures": "hole", "zero_phonon_line_eV": 3.98, "relaxation_energy_eV": 0.58, "mean_phonon_energy_meV": 80, "huang_rhys_factor": 7.3, "classical_barrier_to_nonradiative_capture_eV": 4.98, "emission_peak_if_radiative_eV": 3.4, "emission_width_at_300_K_eV": 0.53}}, "structure": {"cell": {"a": 5.816, "c": 42.607}, "sites": [["Ba", "6c", 0, 0, 0.086], ["Ba", "6c", 0, 0, 0.1864], ["Ba", "6c", 0, 0, 0.3614], ["Sn", "3a", 0, 0, 0], ["Nb", "6c", 0, 0, 0.2762], ["Nb", "6c", 0, 0, 0.4492], ["O", "18h", 0.1635, 0.8365, 0.6944], ["O", "18h", 0.1636, 0.8364, 0.2521], ["O", "18h", 0.1634, 0.8366, 0.5313]], "relaxed_in": "r²SCAN", "starting_structure": "a calculated one from the Materials Cloud three-dimensional crystals database, as copied in the data set Massive Atomic Diversity"}, "ground_state": {"method": "r²SCAN", "program": "our DFT code", "energy_above_hull_meV_per_atom": 0, "magnetic_order": "none"}, "notes_on_the_results": {"notes": ["Aligned by the mean electrostatic potential, HSE06's valence-band top lies 0.74 eV below r²SCAN's, and its conduction-band bottom 0.31 eV above r²SCAN's, whose gap is 3.72 eV with the supercell's settings. These values leave out spin–orbit coupling, which narrows the ground state's gap by 0.02 eV. Unless it is said below, a deep level stays put while those edges move, so its depth changes by that edge's shift.", "The formation energies and levels are from single points in our DFT code with r²SCAN, at the same k-point, on the structures that VASP relaxed: the perfect cell's and the defect's at charges of +1, 0, −1, −2 and −3. The elements' energies are our DFT code's too, as the chemical potentials are. The structures, the spins, the orbitals that decide which states count and the relaxation that follows a capture are VASP's. So are r²SCAN's own gap and band edges above, and the energy by which the perfect crystal traps a carrier, which therefore compares only roughly with the energies here.", "At a charge of +1, it has 6 O at 2.02 Å, where Sn had 6 O at 2.08 Å. At a charge of 0, with one unpaired electron and 47% of the atoms' spin on one Nb, it has 6 O at 2.01 to 2.07 Å, where Sn had 6 O at 2.08 Å. At a charge of −2, with three unpaired electrons and 40% of the atoms' spin on one Nb, it has 6 O at 2.09 Å, where Sn had 6 O at 2.08 Å. At a charge of −3, with two unpaired electrons and 45% of the atoms' spin on one Nb, it has 6 O at 2.09 Å, where Sn had 6 O at 2.08 Å.", "At a charge of 0 the defect can capture a hole from the valence-band top, which frees 3.98 eV. The atoms then move, by 1.1 amu^½ Å in mass-weighted distance, and give 0.58 eV to phonons, so the emission peaks at 3.40 eV. Of that relaxation, 0.30 eV is the correction for the cell's size, mostly for the ions' polarisation beyond it. The motion and its forces are only those within the cell. By the forces that set off that motion, the phonons' mean energy is 80 meV, and so the Huang–Rhys factor is 7.3. That makes the band 0.51 eV wide at half its height in the cold, and 0.53 eV at 300 K. The two states' parabolas cross 5.0 eV up, which is the classical barrier to capture without light. Any error in HSE06's gap passes into these energies. Stiff modes rule the phonons' mean energy, so the Huang–Rhys factor is a lower bound. This isn't the light of a transition within Nb's own d or f shells, which wasn't calculated. The hole is taken from its band's edge, though by this method it first traps itself in this crystal, by 0.61 eV, which would lower the zero-phonon line by as much. In our tests in GaN, this method's emission peaks were 0.15 to 0.9 eV too low.", "At a charge of −2, but for the move of the conduction-band bottom to HSE06's, electrons are bound hardly more deeply than in the perfect crystal, if at all, and may lie on the host. So that charge isn't counted. Whether a charge more negative than 0 is stable isn't known, since that turns on an energy that this method can't give.", "These numbers aren't settled, and are only for information. With the Fermi level at the valence-band top, the formation energy came out at 4.78 eV at a charge of −1, 8.79 eV at −2 and 13.08 eV at −3. Counted from the valence-band top, the runs put the level (0/−2) at 4.02 eV and the level (−2/−3) at 4.29 eV.", "O₂ is taken as no richer than at 1000 K and 1 bar, and all else is at 0 K. With the Fermi level less than 3.23 eV above the valence-band top its energy is below zero, so it would form until it had pushed the Fermi level back."]}, "run_times": {"this_property": ["Our DFT code, r²SCAN single point (29 atoms, 32 k-points): 14 s on 4 vCPUs (AMD EPYC).", "Our DFT code, HSE06 single point with band energies (29 atoms, 16 k-points, bands at 5 k-points): 3.0 min on 16 vCPUs (AMD EPYC).", "Our DFT code, r²SCAN single point with band energies (29 atoms, 50 k-points, bands at 4 k-points): 18 s on 4 vCPUs (AMD EPYC).", "Our DFT code, r²SCAN DFPT Γ-point phonons, permittivity and Born charges with their ground state (29 atoms, 32 k-points, further k-points of its own for the field's response): 1.8 min on 16 vCPUs (AMD EPYC).", "pydefect, finite-size charge corrections, 24 runs: 2 to 4 s each on 4 vCPUs (AMD EPYC), summing to 61 s.", "Our DFT code, r²SCAN single point, 6 runs (87 atoms, 1 k-point): from 62 s (charged cell) to 3.8 min (spin-polarised, charged cell) on 4 vCPUs (Intel Xeon), summing to 11 min.", "Its runs, timed or not, include those on the perfect crystal, and any on an element, but not those behind its hull of competing phases."]}}